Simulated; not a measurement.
{"material": "amorphous Al₃₁Si₁₆Te₅₃ oxide", "family": "optical oxide films and glasses", "design": {"base": "Te", "second": "Al", "second_percent": 31, "third": "Si", "third_percent": 16, "fourth": null, "fourth_percent": 0}, "nominal_atomic_percent": {"Al": 10.9, "O": 64.85, "Si": 5.62, "Te": 18.63}, "method": "One cell of this glass, which learned potentials quenched from the melt and DFT then relaxed. One cell's values scatter about the glass's. Springs kept the hot anions from pairing. So fast a quench leaves more disorder than a real glass has, and the composition may really crystallise or unmix. VASP then calculated the cells in r²SCAN+rVV10 at one k-point, without spin. A cell counts as relaxed if no force is over 0.15 eV/Å. A learned potential proposes how the ions follow a strain or a field, and directions in which it slides are pinned. That can leave one cell's modulus a fifth too high. The moduli are Voigt's averages, an upper bound. Neighbours are counted within 1.32 times the cation's usual distance to its three nearest anions, and their means are over the cations. The mean bond length averages each kind of bond's median. The formation energy is from the elements' crystals and molecules, whose runs had their own cutoff and k-meshes, with no correction. The electrons' responses are plain r²SCAN's. The spectrum is of independent electrons on a finer mesh, with the empty bands raised by HSE06's shift. Tauc's line is fitted where α is 30,000 to 200,000 per cm, and no gap is given where it ends well below the cells' lowest transitions. The index is at 633 nm, from ε∞ in a finite field, with that spectrum's dispersion.", "check_against_measurements": {"summary": "Against measurements on dense films and bulk glasses of oxides and oxynitrides, this method's mean error, and its root-mean-square error in a change, were: density 1% low and 5% (45 cases); Young's modulus 18% low and 21% (29 cases); index 1% high and 3% (34 cases); dielectric constant κ 3% low and 37% (76 cases); Tauc gap 13% low and 23% (31 cases, and 1 with no value). Over amorphous materials of all sorts, they were 1% high and 2% for 50 bond lengths, and 1% high and 13% for 53 coordination numbers. No formation energy or thermal conductivity was compared.", "properties": {"density": {"bar": "met", "least_change_taken_as_resolved": "12%"}, "Young's modulus": {"bar": "missed, with an error in a change of 21% (23% among films), against a bar of 11% and 64% for predicting no change", "least_change_taken_as_resolved": "26%"}, "refractive index": {"bar": "missed, with an error in a change of 4.1% among films, against a bar of 3.5% and 19% for predicting no change", "least_change_taken_as_resolved": "7%"}, "dielectric constant κ": {"bar": "missed, with an error in a change of 37% (45% among films), against a bar of 15% and 90% for predicting no change", "least_change_taken_as_resolved": "57%"}, "Tauc gap": {"bar": "missed, with an error in a change of 23%, against a bar of 9% and 39% for predicting no change", "least_change_taken_as_resolved": "26%"}, "mean bond length": {"bar": "missed, with an error in a change of 2.7% among films, against a bar of 2% and 22% for predicting no change", "least_change_taken_as_resolved": "4%"}, "mean coordination number": {"bar": "missed, with an error in a change of 13% (15% among films), against a bar of 10% and 69% for predicting no change", "least_change_taken_as_resolved": "17%"}}}, "atoms_in_the_cell": {"Al": 10, "O": 63, "Si": 6, "Te": 18}, "density_g_per_cm3": 3.915, "youngs_modulus_gpa": 30.488, "mean_coordination": 3.853, "mean_bond_length_angstrom": 1.811, "formation_energy_ev_per_atom": -1.959, "bulk_modulus_gpa": 20.277, "shear_modulus_gpa": 12.201, "failures": [], "structure_from_the_learned_potential": {"cubic_cell_side_angstrom": 11.444, "positions_angstrom": {"Al": [[9.224, 2.052, 3.167], [10.132, 4.375, 10.756], [9.0, 6.342, 3.994], [8.355, 2.351, 0.342], [7.663, 5.831, 8.168], [5.733, 2.429, 5.442], [10.481, 10.603, 3.559], [3.489, 0.145, 0.331], [0.632, 1.577, 4.304], [3.742, 6.476, 1.821]], "O": [[7.661, 9.606, 10.25], [1.127, 4.641, 7.399], [4.788, 6.593, 4.913], [0.938, 0.55, 5.761], [4.769, 7.572, 0.98], [3.493, 11.234, 5.96], [10.118, 8.183, 8.886], [2.728, 8.416, 11.184], [10.805, 9.893, 5.13], [5.796, 3.937, 4.619], [11.282, 4.713, 0.555], [0.775, 1.745, 2.482], [7.354, 4.292, 8.934], [8.062, 2.154, 4.542], [3.211, 4.613, 4.607], [10.849, 0.342, 0.364], [2.515, 11.112, 8.392], [7.362, 6.775, 0.101], [4.326, 2.601, 6.463], [3.823, 1.2, 10.426], [2.447, 5.653, 0.951], [2.602, 1.758, 4.158], [0.314, 3.204, 4.826], [10.352, 0.883, 3.964], [3.727, 5.041, 7.158], [6.793, 1.694, 6.714], [9.532, 5.818, 9.88], [2.405, 9.161, 5.035], [9.176, 7.873, 4.819], [7.549, 7.346, 9.104], [1.505, 2.476, 0.045], [8.319, 1.527, 1.814], [11.32, 7.739, 6.568], [2.739, 7.461, 2.933], [9.897, 2.502, 10.88], [2.487, 4.8, 9.692], [9.982, 3.549, 2.899], [0.621, 6.842, 10.569], [0.261, 7.728, 4.012], [2.215, 2.501, 8.427], [0.052, 9.218, 0.094], [3.524, 1.235, 1.73], [4.731, 5.311, 2.623], [7.084, 2.035, 10.637], [4.534, 10.229, 0.522], [7.739, 10.864, 5.189], [5.748, 4.464, 11.374], [2.433, 7.403, 8.388], [8.971, 6.239, 2.229], [5.453, 11.058, 8.944], [9.13, 6.011, 7.211], [5.356, 1.063, 4.308], [6.375, 6.188, 7.033], [0.351, 10.389, 2.451], [5.015, 8.492, 9.952], [1.841, 11.062, 0.222], [10.253, 5.398, 4.7], [7.295, 6.122, 4.364], [0.804, 5.02, 2.977], [8.992, 10.021, 2.815], [6.394, 8.928, 3.623], [8.527, 4.173, 0.367], [0.031, 3.652, 9.57]], "Si": [[4.322, 8.732, 11.442], [11.043, 4.296, 3.858], [0.446, 10.602, 0.877], [4.747, 5.053, 4.2], [1.437, 3.892, 8.787], [10.661, 8.296, 5.188]], "Te": [[1.752, 10.49, 6.514], [2.032, 7.327, 4.638], [3.941, 0.936, 8.578], [3.716, 0.23, 4.031], [6.452, 7.335, 5.5], [7.234, 10.508, 3.247], [6.357, 9.363, 8.919], [0.117, 1.588, 10.501], [1.187, 8.533, 10.073], [3.626, 6.032, 8.775], [6.003, 3.386, 9.902], [8.837, 7.726, 10.478], [0.67, 6.173, 1.314], [8.392, 1.031, 6.004], [2.682, 3.578, 6.204], [2.238, 2.694, 1.86], [7.432, 5.43, 1.382], [10.732, 6.534, 8.033]]}}, "structure_relaxed_by_dft": {"cubic_cell_side_angstrom": 11.666, "positions_angstrom": {"Al": [[9.554, 2.064, 3.267], [10.29, 4.443, 10.882], [9.279, 6.352, 3.973], [8.574, 2.435, 0.484], [8.099, 5.6, 8.47], [5.707, 2.699, 5.719], [10.682, 10.841, 3.74], [3.457, 0.104, 0.337], [0.752, 1.597, 4.385], [3.775, 6.696, 1.782]], "O": [[7.655, 9.622, 10.133], [1.067, 4.549, 7.533], [5.179, 6.59, 5.111], [0.964, 0.566, 5.87], [4.766, 7.731, 0.823], [3.525, 11.495, 6.192], [10.153, 8.259, 8.846], [2.656, 8.659, 11.38], [11.124, 9.977, 5.209], [5.728, 3.964, 4.562], [11.465, 4.906, 0.407], [0.983, 1.586, 2.584], [7.824, 4.007, 9.191], [8.461, 2.357, 4.658], [3.242, 4.93, 4.659], [11.014, 0.357, 0.458], [2.357, 11.39, 8.487], [7.544, 6.922, 0.072], [4.337, 3.021, 6.765], [3.661, 1.113, 10.586], [2.457, 5.916, 0.897], [2.75, 1.776, 4.36], [0.515, 3.29, 4.76], [10.695, 0.919, 4.082], [3.5, 5.496, 7.191], [6.973, 2.184, 6.851], [9.636, 5.789, 9.859], [2.398, 9.654, 4.897], [9.547, 7.912, 4.697], [7.598, 7.2, 9.132], [1.405, 2.536, 0.137], [8.554, 1.614, 1.958], [11.546, 7.782, 6.61], [2.916, 7.775, 2.933], [10.11, 2.565, 11.212], [2.451, 4.793, 9.779], [10.394, 3.486, 2.834], [0.514, 7.055, 10.788], [0.471, 7.824, 4.095], [2.103, 2.404, 8.717], [0.006, 9.455, 0.075], [3.607, 1.281, 1.655], [4.771, 5.59, 2.663], [7.288, 2.011, 11.045], [4.513, 10.413, 0.432], [8.021, 11.426, 5.655], [5.984, 4.542, 11.332], [2.33, 7.522, 8.696], [9.075, 6.267, 2.223], [5.52, 11.316, 9.043], [9.387, 6.001, 7.264], [5.443, 1.181, 4.795], [6.758, 5.584, 7.213], [0.176, 10.513, 2.496], [4.919, 8.721, 10.036], [1.789, 11.303, 0.365], [10.611, 5.441, 4.572], [7.691, 5.931, 4.583], [0.896, 5.026, 2.803], [9.069, 10.384, 3.234], [6.618, 9.308, 4.409], [8.715, 4.274, 0.36], [11.639, 3.638, 9.759]], "Si": [[4.281, 8.925, 11.558], [11.408, 4.326, 3.759], [0.373, 10.799, 0.946], [4.823, 5.224, 4.215], [1.361, 3.857, 8.951], [10.981, 8.366, 5.193]], "Te": [[1.746, 10.725, 6.598], [2.273, 7.767, 4.651], [3.652, 1.101, 8.743], [3.892, 0.294, 4.328], [6.879, 6.934, 5.91], [7.364, 10.847, 3.818], [6.187, 9.605, 8.917], [0.045, 1.596, 10.834], [1.109, 8.729, 10.3], [3.527, 6.147, 8.974], [6.319, 3.268, 10.051], [8.797, 7.882, 10.411], [0.647, 6.285, 1.266], [8.587, 1.472, 6.271], [2.705, 3.911, 6.237], [2.304, 2.65, 1.864], [7.577, 5.537, 1.293], [10.93, 6.665, 8.104]]}}, "run_times": ["melt and quench on the learned potential PET-MAD-S 1.6 (with VASP's single points, to correct its pressure), 6 runs (97 to 102 atoms): 10,353 to 11,316 s each on 4 vCPUs (AMD EPYC).", "r²SCAN+rVV10 relaxation in VASP, 6 runs (97 to 102 atoms): 433 to 1,864 s each on 16 vCPUs (AMD EPYC, Intel Xeon).", "r²SCAN response to a field in VASP, 4 runs (97 to 102 atoms): 1,085 to 2,059 s each on 16 vCPUs (AMD EPYC).", "r²SCAN+rVV10 force constants in VASP, 4 runs (97 to 102 atoms): 503 to 1,031 s each on 16 vCPUs (AMD EPYC).", "r²SCAN+rVV10 elastic constants in VASP, 6 runs (97 to 102 atoms): 626 to 1,027 s each on 16 vCPUs (AMD EPYC, Intel Xeon).", "HSE06 levels in VASP, 4 runs (97 to 102 atoms): 145 to 281 s each on 16 vCPUs (AMD EPYC).", "r²SCAN optical spectrum in VASP, 4 runs (97 to 102 atoms): 480 to 773 s each on 16 vCPUs (AMD EPYC)."]}